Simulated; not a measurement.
{"formula": "SrLa2InN", "space_group": "P4/mmm", "property": "orbital make-up of the electronic states", "method": {"name": "r²SCAN+rVV10, with Löwdin's projections of the states", "program": "our DFT code", "known_error": "In our tests on 61 crystals, our DFT code and VASP agreed within 0.05 eV on a centre and 1 point on a share nine times in ten, but another choice of orbitals often changes a share by 10 to 60% of itself, and typically moves a centre by 0.1 eV, or by 0.3 for an early metal's d and 0.7 for a metal's p."}, "notes": ["Our DFT code projects the states on free atoms' orbitals, made orthogonal by Löwdin's method, and our own script averages over energy, so counts and shares are approximate.", "A shell's centre is the mean energy of the middle 80% of its filled states, over all its element's atoms, and its marks are the means around their 10% and 90% points. Its count includes its share of the bonds, so a formally empty shell has one too.", "What a shell has below the lowest energy that is counted, as in the 2s bands of N, O and F, is left out, so its count can be short.", "Energies are from the Fermi level, and states are counted down to −12 eV, or −17 for In 5s. A shell may have gaps between its marks, so its centre is a mean and needn't be a level. Weight in a distant band can pull a mark far out, and the centre too.", "Densities of states are of both spins, and are converged to about 5%, except beside narrow peaks and in dips. Those at the Fermi level are averaged over about 0.1 eV, so beside a steep edge they take in its tail.", "The rest of the states lies in shells that aren't named, such as most elements' outer s, or in no orbital, as between the atoms. Most metals' empty p shells aren't projected on, so their neighbours' counts and shares take in part of that weight.", "The empty d shell of Sr is projected on for the shares, and not for the counts.", "The d shells of Sr and La are wide enough to take in part of the neighbours' states, so their weight in the filled states and at the Fermi level can be too high.", "The f shell of La is empty in the free atom, so its count is mixed in from other states, and its weight in the filled states and at the Fermi level depends much on the projection.", "These states are calculated without spin–orbit coupling, which would split In 5p."], "structure": {"cell": {"a": 5.116, "c": 5.222}, "sites": [["Sr", "1a", 0, 0, 0], ["La", "2e", 0, 0.5, 0.5], ["In", "1c", 0.5, 0.5, 0], ["N", "1b", 0, 0, 0.5]], "relaxed_in": "r²SCAN+rVV10", "starting_structure": "a calculated one from the Alexandria database"}, "values": {"filled_shells": {"La 5d": {"electrons_per_atom": 1.9, "centre_eV": -1.63, "lower_mark_eV": -4.1, "upper_mark_eV": -0.3}, "La 4f": {"electrons_per_atom": 0.2, "centre_eV": -1.69, "lower_mark_eV": -3.2, "upper_mark_eV": -0.3}, "In 5s": {"electrons_per_atom": 1.3, "centre_eV": -4.87, "lower_mark_eV": -5.2, "upper_mark_eV": -4.2}, "In 5p": {"electrons_per_atom": 2.7, "centre_eV": -0.78, "lower_mark_eV": -1.6, "upper_mark_eV": -0.2}, "N 2p": {"electrons_per_atom": 4.1, "centre_eV": -2.63, "lower_mark_eV": -3.6, "upper_mark_eV": -1.6}}, "states_at_the_fermi_level_per_eV_per_atom": 0.47, "mean_states_per_eV_per_atom_in_ranges_from_the_fermi_level": {"−1.5 to 0 eV": 0.74, "−0.3 to 0 eV": 0.69, "0 to 0.3 eV": 0.29, "0 to 1.5 eV": 0.55}, "shares_at_the_fermi_level_percent": {"La 5d": 46, "In 5p": 32, "Sr 4d": 13, "La 4f": 4, "N 2p": 1, "the rest": 4}, "states_at_the_fermi_level_per_eV_per_atom_of_its_element": {"Sr 4d": 0.31, "La 5d": 0.54, "La 4f": 0.041, "In 5s": 0.008, "In 5p": 0.75, "N 2p": 0.027}}, "ground_state": {"method": "r²SCAN+rVV10", "program": "our DFT code", "energy_above_hull_meV_per_atom": 23, "magnetic_order": "none"}, "notes_on_the_results": {"notes": ["Within 1.5 eV of the Fermi level the density of states, per eV and atom and averaged over about 0.1 eV, is highest (1.35) at the upper end of that range. Within 1.5 eV of the Fermi level it is lowest (0.25) at +0.20 eV."]}, "run_times": {"this_property": ["Our DFT code, r²SCAN+rVV10 single point with density of states, 2 runs (5 atoms, 7×7×7 k-mesh, 13×13×13 k-mesh for the density of states): 29 to 34 s each on 4 vCPUs (AMD EPYC).", "Of these, the runs added for the analysis of the shells (methods run: r²SCAN+rVV10) used 2.3 vCPU-minutes.", "Of these, the runs added for the analysis of the Fermi level (methods run: r²SCAN+rVV10) used 1.9 vCPU-minutes.", "A calculation may also rest on runs that weren't added for it."]}}